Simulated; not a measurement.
{"formula": "Ga3Sn4", "space_group": "C2/m", "property": "Bader charges", "method": {"name": "r²SCAN, with Bader's analysis of the density", "program": "our DFT code", "known_error": "In our tests on over 100 crystals, our DFT code's and VASP's mean charges of an element differed by 0.01 e in the median, and by about 0.3 e at most, in perchlorates, where our DFT code's match a calculation with all the electrons."}, "notes": ["A Bader charge is not an oxidation state: in a salt it's usually smaller, and in an alloy it also counts how the atoms share the space.", "Our own script averages the atoms' charges, and gives any maximum of the density on a bond between two like atoms of a non-metal or metalloid to those atoms.", "Electrons between the atoms, as in an electride, count as an atom's unless the density has a maximum there.", "The values leave out spin–orbit coupling.", "The remaining notes are on the crystal's structure and ground state.", "r²SCAN puts grey tin, the reference for Sn, about 0.1 eV per atom too far below white tin, the metal (against the real difference in Mehl et al., arXiv:2010.07168). So a metal's formation energy can be about 0.1 eV too high for each Sn atom, as our fit to measured intermetallics also finds, with a wide scatter. That changes its energy above the hull only where elemental Sn is a competing phase."], "structure": {"cell": {"a": 7.113, "b": 4.105, "c": 11.816, "beta": 101.84}, "sites": [["Ga", "2a", 0, 0, 0], ["Ga", "4i", 0.1495, 0, 0.4481], ["Sn", "4i", 0.2878, 0, 0.8628], ["Sn", "4i", 0.436, 0, 0.307]], "relaxed_in": "r²SCAN", "starting_structure": "a calculated one from the Alexandria database"}, "values": {"mean_charges_e": {"Ga": -0.08, "Sn": 0.06}, "mean_basin_volumes_Å3": {"Ga": 20.2, "Sn": 27.1}}, "ground_state": {"method": "r²SCAN", "program": "our DFT code", "energy_above_hull_meV_per_atom": 147, "magnetic_order": "none"}, "notes_on_the_results": {"notes": ["The remaining notes are on the crystal's structure and ground state.", "The crystal's structure is within 0.1 Å of space group R-3m."]}, "run_times": {"this_property": ["Our DFT code, r²SCAN single point with Bader charges (7 atoms, 576 k-points): 16 s on 16 vCPUs (Intel Xeon)."]}}